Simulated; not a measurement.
{"formula": "Cs3Ce2ThTe6", "space_group": "C2/m", "property": "relaxed structure and formation energy", "method": {"name": "r²SCAN+rVV10", "program": "our DFT code", "known_error": "On compounds with a large volume per atom in our tests, it missed measured formation enthalpies by 0.06 eV per atom and volumes by 1.7% on average. Its competing phases and elements may have used any of our builds. Put on one zero, their energies agreed within 0.13 meV per atom in nine of ten, but about one magnetic run in fifty ended in another state."}, "notes": ["A learned potential took the relaxation's first steps, and DFT finished it. No distortion of lower symmetry was looked for, except any that an order of spins or orbitals brings, so the crystal may be unstable against one.", "The values with spin–orbit coupling rest on a further run, with no atom moved and the spins started along c. All the others leave it out. In our tests on ThN and ThTe, the coupling raised the formation energy by 0.01 eV per atom in our DFT code, but by 0.06 and 0.03 in VASP.", "The hull is built from a list of measured and predicted phases of these elements, in the same method. Most of those were relaxed by a learned potential and then loosely by DFT, which in a few left the potential's cell as it was.", "In our tests the cohesive energies of Th to Cm missed by up to 1 eV per atom.", "The states at the Fermi level are averaged over about 0.1 eV.", "A label such as Cs1 counts that element's sites, in the structure's order.", "The formation energy is relative to bcc Cs, fcc Ce, fcc Th and trigonal Te.", "Our list of phases has no other structure of this formula, so none was compared.", "r²SCAN leaves the 4f electron of trivalent Ce at the Fermi level, which can make an insulator a metal. A partly filled 4f shell has several states in r²SCAN, and a calculation can end in one that is up to 0.1 eV per atom above the lowest.", "Thorium has no stable isotope, so this crystal is radioactive.", "r²SCAN+rVV10 can give a metal moments that are too large, or that the real one lacks, and can choose the wrong order.", "The moment on Ce is the spin alone, without the orbital moment, which opposes the spin and is usually larger."], "caution": "Some of these results are doubtful; see the notes after them.", "values": {"formation_energy_eV_per_atom": -1.586, "energy_above_hull_meV_per_atom": 6, "cohesive_energy_eV_per_atom": 4.29, "band_gap_eV": 0.0, "states_at_fermi_level_per_eV_per_atom": 0.76, "unenhanced_sommerfeld_coefficient_mJ_per_K2_per_mol_of_atoms": 1.78, "density_g_per_cm3": 5.58, "volume_Å3_per_atom": 41.55, "magnetic_order": "antiferromagnetic", "kind_of_order_is_decided_in_this_method": false, "net_moment_μB_per_formula_unit": 0.0, "formation_energy_with_spin_orbit_eV_per_atom": -1.58, "band_gap_with_spin_orbit_eV": 0.0, "states_at_fermi_level_with_spin_orbit_per_eV_per_atom": 0.78, "dimensions_of_bonding": 3, "is_polar": false, "nearest_neighbours_Å": {"Th–Te": 3.16, "Ce–Te": 3.24, "Cs–Te": 3.77}, "neighbours": {"Cs1": "6 Te (4 at 3.77 and 2 at 3.83 Å) [CsTe₆ octahedron, angles 74 to 106°]", "Cs2": "6 Te (2 at 3.77, 2 at 3.79 and 2 at 3.81 Å) [CsTe₆ octahedron, angles 74 to 105°]", "Ce": "6 Te at 3.24 Å [CeTe₆ octahedron, angles 86 to 93°]", "Th": "6 Te (4 at 3.16 and 2 at 3.17 Å) [ThTe₆ octahedron]", "Te1": "1 Th at 3.17 Å, 2 Ce at 3.24 Å and 3 Cs (2 at 3.79 and 1 at 3.83 Å)", "Te2": "1 Th at 3.16 Å, 2 Ce at 3.24 Å and 3 Cs (2 at 3.77 and 1 at 3.81 Å)"}, "lowest_mixture_of_other_formulas": [{"formula": "CsCeTe2", "space_group": "R-3m", "share_of_atoms": 0.667, "formation_energy_eV_per_atom": -1.679, "structure_is_by_analogy": true}, {"formula": "Cs2ThTe3", "space_group": "C2/m", "share_of_atoms": 0.25, "formation_energy_eV_per_atom": -1.466, "structure_is_from": "Alexandria"}, {"formula": "ThTe", "space_group": "Pm-3m", "share_of_atoms": 0.083, "formation_energy_eV_per_atom": -1.277, "structure_is_from": "the Materials Project"}], "energy_above_that_mixture_meV_per_atom": 6}, "structure": {"cell": {"a": 8.049, "b": 13.929, "c": 9.291, "beta": 106.77}, "sites": [["Cs", "2a", 0, 0, 0], ["Cs", "4g", 0, 0.3305, 0], ["Ce", "4h", 0, 0.1663, 0.5], ["Th", "2d", 0, 0.5, 0.5], ["Te", "4i", 0.2411, 0, 0.7], ["Te", "8j", 0.229, 0.3368, 0.6985]], "relaxed_in": "r²SCAN+rVV10", "before_relaxation": {"source": "a calculated one from the Alexandria database", "space_group": "C2/m", "cell": {"a": 8.094, "b": 14.018, "c": 9.382, "beta": 106.71}, "sites": [["Cs", "2a", 0, 0, 0], ["Cs", "4g", 0, 0.332, 0], ["Ce", "4h", 0, 0.1665, 0.5], ["Th", "2d", 0, 0.5, 0.5], ["Te", "4i", 0.2387, 0, 0.6964], ["Te", "8j", 0.2287, 0.3365, 0.6959]]}}, "notes_on_the_results": {"notes": ["Through its 6 Te, Ce shares edges with 3 Ce and 3 Th. Through its 6 Te, Th shares edges with 6 Ce. That count leaves out Cs.", "The magnetic order is undecided, since the lowest states are too close to rank with confidence.", "Its Fermi level lies about 0.3 eV above a gap of about 0.5 eV, with 2 electrons between them for every 24 atoms."]}, "run_times": {"relaxation_and_ground_state": ["The learned potential PET-MAD, first guess at the structure, which DFT may not use (12 atoms): 9 s on 4 vCPUs (Intel Xeon).", "Our DFT code, r²SCAN+rVV10 single point (12 atoms, 3×3×3 k-mesh, spin-polarised): 13 min on 4 vCPUs (Intel Xeon).", "Our DFT code, r²SCAN+rVV10 single point, 12 runs (spin-polarised, light settings): from 77 s (12 atoms, 96 k-points) to 4.6 min (24 atoms, 50 k-points) on 16 vCPUs (Intel Xeon), summing to 31 min.", "Our DFT code, r²SCAN+rVV10 relaxation, with its SCF unconverged (12 atoms, 100 k-points, spin-polarised): 4.5 min on 16 vCPUs (Intel Xeon).", "Our DFT code, r²SCAN+rVV10 relaxation (12 atoms, 100 k-points, spin-polarised, 6 steps): 14 min on 32 vCPUs (Intel Xeon).", "Our DFT code, r²SCAN+rVV10 relaxation, 3 runs (spin-polarised): from 2.5 min (12 atoms, 180 k-points, 3 steps) to 13 min (24 atoms, 96 k-points, 2 steps) on 16 vCPUs, summing to 27 min.", "Our DFT code, r²SCAN+rVV10 single point, 5 runs (light settings): from 12 s (12 atoms, 100 k-points) to 2.6 min (24 atoms, 64 k-points, spin-polarised) on 16 vCPUs (Intel Xeon), summing to 8.6 min.", "Our DFT code, r²SCAN+rVV10 single point with band energies (24 atoms, 96 k-points, bands at 78 k-points, spin-polarised): 12 min on 16 vCPUs (Intel Xeon).", "Our DFT code, r²SCAN+rVV10 single point with density of states (24 atoms, 30 k-points, 240-point k-mesh for the density of states, spin-polarised): 8.4 min on 16 vCPUs (Intel Xeon).", "Our DFT code, r²SCAN+rVV10+SOC single point with density of states (24 atoms, 30 k-points, 240-point k-mesh for the density of states): 51 min on 16 vCPUs (Intel Xeon).", "Together these used 46 vCPU-hours."]}}